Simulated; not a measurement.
{"formula": "RbCeHg2I8", "space_group": "P-1", "property": "electric field gradients and quadrupole couplings", "method": {"name": "r²SCAN+U (U = 1 eV on Ce)", "program": "dft", "known_error": "These runs use the DFT code's usual PAW data, as the ground state did."}, "notes": ["The gradients are for atoms at rest. Vzz is the tensor's principal value of largest size. A coupling is the size of eQVzz/h, for the isotope's tabulated quadrupole moment Q (Stone, IAEA, INDC(NDS)-0833, 2021). A site's number counts its element's sites in the structure's order.", "Spin–orbit coupling is left out, which can move the gradients at and beside Ce, Hg and I. In our tests it moved some heavy elements' by next to nothing, and Bi's in Bi₂Se₃ by over half.", "We haven't compared a gradient at Hg with measurement, so the known error doesn't cover it.", "The gradients are those of the magnetic state, whose order, uneven filling of the orbitals or slight distortion can give a site a gradient or an asymmetry that the structure's symmetry forbids. Where it makes a site's atoms differ, the largest is given. An NQR line leaves out the hyperfine field of that order, which would split it.", "The remaining notes are on the crystal's structure and ground state.", "In our tests on UO₂, CeO₂ and CeF₃, the gap in r²SCAN+U was about 1 to 3 eV too narrow (against the measured gaps in Chen and Kaltsoyannis, J. Phys. Chem. C 126, 11426, 2022; Lukens et al., Chemical Science, 2023; and Itoh et al., Journal of Luminescence, 2009).", "r²SCAN+U can choose the wrong magnetic order, or give one to a crystal that really has none."], "caution": "Some of these results are doubtful; see the notes after them.", "structure": {"cell": {"a": 7.639, "b": 8.15, "c": 10.399, "alpha": 67.26, "beta": 81.98, "gamma": 83.49}, "sites": [["Rb", "1a", 0, 0, 0], ["Ce", "1g", 0, 0.5, 0.5], ["Hg", "2i", 0.4871, 0.4962, 0.8024], ["I", "2i", 0.1069, 0.4848, 0.793], ["I", "2i", 0.156, 0.8622, 0.3407], ["I", "2i", 0.3682, 0.2845, 0.4518], ["I", "2i", 0.4505, 0.7777, 0.9516]], "relaxed_in": "r²SCAN+U (U = 1 eV on Ce)", "starting_structure": "a calculated one from the Alexandria database"}, "values": {"sites": {"Rb": {"Vzz_1e21_V_per_m2": -3.46, "asymmetry": 0.21, "isotope": "87Rb", "quadrupole_coupling_size_MHz": 11.2, "highest_NQR_line_MHz": 5.62}, "Ce": {"Vzz_1e21_V_per_m2": null}, "Hg": {"Vzz_1e21_V_per_m2": -30.8, "asymmetry": 0.87, "Vzz_axis": "at 16° to its shortest bond (to I)", "isotope": "201Hg", "quadrupole_coupling_size_MHz": 289, "highest_NQR_line_MHz": 162}, "I1": {"Vzz_1e21_V_per_m2": 32.6, "asymmetry": 0.45, "isotope": "127I", "quadrupole_coupling_size_MHz": 542, "highest_NQR_line_MHz": 157}, "I2": {"Vzz_1e21_V_per_m2": 6.51, "asymmetry": 0.39, "isotope": "127I", "quadrupole_coupling_size_MHz": 108, "highest_NQR_line_MHz": 31.6}, "I3": {"Vzz_1e21_V_per_m2": 59.1, "asymmetry": 0.38, "isotope": "127I", "quadrupole_coupling_size_MHz": 983, "highest_NQR_line_MHz": 287}, "I4": {"Vzz_1e21_V_per_m2": 56.8, "asymmetry": 0.44, "isotope": "127I", "quadrupole_coupling_size_MHz": 944, "highest_NQR_line_MHz": 274}}}, "ground_state": {"method": "r²SCAN+U", "program": "dft", "energy_above_hull_meV_per_atom": 49, "magnetic_order": "ferromagnetic", "kind_of_order_is_decided_in_this_method": false}, "notes_on_the_results": {"notes": ["In 10²¹ V/m², Vzz comes out as −12.5 (asymmetry 0.13) at Ce. That isn't given as a value, since the f shell may be partly filled, and this calculation can't be relied on for which of its orbitals are filled.", "Where the asymmetry is near 1, Vzz's sign and axis say little.", "The remaining notes are on the crystal's structure and ground state.", "The magnetic order is undecided, since the lowest states are too close to rank with confidence.", "The electrons with a U may settle in several states, and this is the lowest that a search found in this cell."]}, "run_times": {"this_property": ["r²SCAN+U single point with electric field gradients (12 atoms, 72 k-points, spin-polarised): 5.4 min on 16 vCPUs (Intel Xeon)."]}}